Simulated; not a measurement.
{"property": "formation energy and charge levels of a defect in a 2D semiconductor or insulator", "host": "monolayer PtSe₂ (1T)", "formula": "PtSe2", "defect": "Br on a site of Se", "symbol": "Br_Se", "series": ["Atoms on a site of Se, in monolayer PtSe₂, with what is put in changing", "Monolayers with Br on the site of an anion, with the host changing"], "method": "Plane-wave PAW DFT in our DFT code, on a free-standing monolayer that repeats only in its plane, with no symmetry and no vibrations. r²SCAN+rVV10 made 64 rough relaxations in a cell of 36 sites at one k-point, from different sites, remade bonds, random moves and net spins, and from the lowest neutral shapes among 120 relaxations in the learned potential PET-MAD and in another. r²SCAN+rVV10 relaxed the lowest few at each charge in the main cell of 75 sites at Γ, and HSE06, which has no dispersion here, relaxed the lowest few of those, and each charge's shape at the next. r²SCAN+rVV10 also tried HSE06's lowest. rev-vdW-DF2 relaxed only r²SCAN+rVV10's lowest, or failing that HSE06's. Each of these three functionals has its own lattice, which is held. Forces were brought under 0.025 eV/Å. The charges from −2 to +2 were tried. The screened hybrid is a single point on HSE06's structure. It is r²SCAN with a share of exact exchange that follows the sheet's calculated screening, from 6% at short range to 100% at long range. Spin–orbit coupling is only in the values that name it, which are single points with any moment along the normal. Each listed charge's lowest state in the main cell was tested by our DFT code's search for lower electronic states. A charged cell is corrected to a lone defect by our own form of the dielectric-slab correction (after Komsa and others, Phys. Rev. X 4, 031044), with r²SCAN+rVV10's static polarisabilities and the far atoms' potentials.", "lab_check_and_known_error": "This kind missed its lab check for levels, sites and ionisation energies, and passed it for the type of doping. The levels were measured by tunnelling in Mo and W dichalcogenides on substrates, while these sheets are free, and are themselves uncertain by 0.1 to 0.35 eV. With spin–orbit shifts added, HSE06's one-electron levels missed 21 measured depths by 0.30 eV on average (14% of the gap, against a mark of 10%), mostly by being shallower, and ordered 87% of clearly different pairs rightly. Its charge transition levels missed 12 by 0.29 eV (15%), the screened hybrid's by 0.27 (14%), and both ordered only 55% rightly. HSE06 had the measured type of doping in 24 of 26 cases, and the site, shape or spin in 10 of 14, some of them measured on thicker crystals, and two hosts' ionisation energies missed by 3% on average. Before doubtful measurements were set aside those were 25 of 29, 10 of 15 and, for three hosts, 6%. No formation energy was checked against a measurement. In r²SCAN+rVV10, and mostly in Mo and W dichalcogenides, a cell about twice as large moved formation energies and levels by 0.02 eV on average (under 1% of the mean energy or gap), though a shallow carrier's can move by 0.2. In that functional VASP repeated 49 formation energies to 0.02 eV on average (0.7% of their mean size), and 99 levels to under 0.01 eV (0.3% of the gap). In 59 cases from across this kind, a search with three times the starts found an HSE06 state that was over 0.1 eV lower (4% of a typical gap) at 10 of 195 charges, by up to 0.85 eV, though at none in a Mo or W dichalcogenide.", "definitions": "A defect counts as named while its guests stay near their sites and no other atom leaves its own by most of a bond. Other defects of the same atoms, such as swaps, weren't searched in full. Charge transition levels are thermodynamic, between the lowest shapes and spins found at each charge, and include the weakly screened energy of charging a sheet in vacuum. Of the band gaps, only the screened hybrid's and G₀W₀'s have that energy too, so a level just beyond another method's edge (a negative depth) can be inside a free sheet's gap. The screened hybrid's depths can be a few tenths of an eV too large, as its gap is mostly wider than G₀W₀'s and lacks spin–orbit coupling. A substrate or a dielectric would narrow the gap, and make donors and acceptors shallower. A carrier spreads over the cell if its mean weight on the outer half of the atoms is over 60% of that on all. A charge that is only such a carrier isn't counted, and a method that doesn't hold a charge has no value for its levels. A defect that is positive at mid-gap acts as a donor, and one that is negative as an acceptor, while a neutral one may still be a deep trap. There two charges are given where a level lies within 0.1 eV, and a neutral defect's spread carrier counts as given up. The screening length is 2π times the in-plane polarisability. One-electron levels are Kohn–Sham eigenvalues above that method's valence band, aligned by the far atoms with no charge correction. They're among the ten bands on either side of the last filled one, less those that spread over the cell. Without spin or spin–orbit coupling each holds two electrons. HSE06's solid reservoirs have r²SCAN+rVV10's cells, which are scaled to its own minimum unless they hold layers, chains or molecules. In a limit that is rich in one of the host's elements, the monolayer sets the other's, and no further compound is considered. A method in which the monolayer is unstable against its elements has no such limits. Heights count from the bent sheet, and nearest atoms are in Å from the defect's middle, with z along the normal. Moments are Hirshfeld's. A small v is a vacancy.", "notes": ["HSE06 suits metals poorly, so its formation energies that rest on metallic Pt are less sure, though the levels don't rest on that. In HSE06, r²SCAN+rVV10 and rev-vdW-DF2 that metal has a cohesion of about 4.9, 6.1 and 5.9 eV an atom.", "Br_Se(-1) has another spin within 0.05 eV in HSE06, so its spin is undecided.", "At the charge +2, r²SCAN+rVV10 didn't hold a further hole at the defect.", "In HSE06 the level to the charge -2 lies well inside the conduction band, and isn't listed.", "In HSE06 the charge -1 is stable over less than 0.15 eV, which is within the method's error."], "host_values": {"lattice_constants_Å": {"HSE06": [3.692], "r²SCAN+rVV10": [3.684], "rev-vdW-DF2": [3.719]}, "bonds_in_HSE06_Å": {"Pt–Se": [2.5]}, "band_gap_eV": {"HSE06": 1.98, "screened hybrid": 2.47, "r²SCAN+rVV10": 1.57, "rev-vdW-DF2": 1.3, "r²SCAN+rVV10 with spin–orbit coupling": 1.4, "G₀W₀ from r²SCAN, on HSE06's structure": 2.35}, "valence_band_from_the_vacuum_eV": {"HSE06": -6.13, "screened hybrid": -6.44, "r²SCAN+rVV10": -5.95, "rev-vdW-DF2": -5.86, "r²SCAN+rVV10 with spin–orbit coupling": -5.75}, "static_screening_length_in_r²SCAN+rVV10_Å": 45.9, "formation_energy_eV_per_formula_unit": {"HSE06": -1.55, "r²SCAN+rVV10": -1.06, "rev-vdW-DF2": -0.88}}, "formation_energy_when_neutral_eV": {"from solid Br (Cmce) and solid Se (P3_121)": {"HSE06": 0.81, "r²SCAN+rVV10": 0.78, "rev-vdW-DF2": 0.78}, "on the two limits": "They are lower bounds, since a guest's own compounds with the host's elements may form first, which can raise them by several eV.", "Pt-rich, with Br from solid Br (Cmce)": {"HSE06": 0.03, "r²SCAN+rVV10": 0.25, "rev-vdW-DF2": 0.34}, "Se-rich, with Br from solid Br (Cmce)": {"HSE06": 0.81, "r²SCAN+rVV10": 0.78, "rev-vdW-DF2": 0.78}}, "charge_with_the_Fermi_level_at_mid_gap": {"HSE06": "+1 or 0", "screened hybrid": "+1 or 0", "r²SCAN+rVV10": "+1 or 0", "rev-vdW-DF2": "+1 or 0"}, "charges_stable_within_the_gap": {"HSE06": [1, 0, -1], "screened hybrid": [1, 0, -1]}, "charge_transition_levels": [{"transition": "(+1/0)", "from_the_vacuum_eV": {"HSE06": -5.21, "screened hybrid": -5.23, "r²SCAN+rVV10": -5.2, "rev-vdW-DF2": -5.21, "r²SCAN+rVV10 with spin–orbit coupling": -5.19}, "above_the_valence_band_eV": {"HSE06": 0.93, "screened hybrid": 1.21, "r²SCAN+rVV10": 0.75, "rev-vdW-DF2": 0.66, "r²SCAN+rVV10 with spin–orbit coupling": 0.56}, "below_the_conduction_band_eV": {"HSE06": 1.05, "screened hybrid": 1.26, "r²SCAN+rVV10": 0.82, "rev-vdW-DF2": 0.65, "r²SCAN+rVV10 with spin–orbit coupling": 0.84}}, {"transition": "(0/-1)", "from_the_vacuum_eV": {"HSE06": -4.29, "screened hybrid": -4.33, "r²SCAN+rVV10": -4.3, "rev-vdW-DF2": -4.34, "r²SCAN+rVV10 with spin–orbit coupling": -4.29}, "above_the_valence_band_eV": {"HSE06": 1.84, "screened hybrid": 2.11, "r²SCAN+rVV10": 1.65, "rev-vdW-DF2": 1.52, "r²SCAN+rVV10 with spin–orbit coupling": 1.46}, "below_the_conduction_band_eV": {"HSE06": 0.14, "screened hybrid": 0.36, "r²SCAN+rVV10": -0.07, "rev-vdW-DF2": -0.21, "r²SCAN+rVV10 with spin–orbit coupling": -0.06}}], "agreement_of_the_methods": "HSE06, r²SCAN+rVV10 and rev-vdW-DF2 agree on the sign of the formation energy from the elements, and span 0.03 eV, or 4% of the largest. HSE06, screened hybrid, r²SCAN+rVV10 and rev-vdW-DF2 agree on its charge at mid-gap, though a level lies close to there. From the vacuum, the 4 functionals' (+1/0) levels span 0.03 eV, or 2% of HSE06's gap. From the vacuum, the 4 functionals' (0/-1) levels span 0.05 eV, or 3% of HSE06's gap.", "states": [{"charge": 1, "method": "HSE06", "net_spin_μB": 0, "structure": "One Br lies 0.23 Å outwards from a site of Se, with 3 Pt at 2.63 Å.", "Bader_charges_e": ["Br -0.22"], "one_electron_levels_in_the_gap_eV": {"HSE06": ["1.78: empty, 52% on Se, 40% on Pt, 9% on Br", "1.84 (×2): empty, 54% on Se, 39% on Pt, 7% on Br"], "r²SCAN+rVV10 with spin–orbit coupling": ["1.10 (×2): empty", "1.18 (×2): empty", "1.21 (×2): empty"]}, "charge_correction_eV": 0.73, "nearest_atoms": ["Br 0.00 0.00 1.58", "Pt -1.86 1.08 0.08", "Pt 1.86 1.08 0.08", "Pt 0.00 -2.15 0.07", "Se 1.84 -1.06 -1.24", "Se 0.00 2.13 -1.24", "Se -1.84 -1.06 -1.24", "Se -1.86 3.22 1.35", "Se 1.86 -3.22 1.35", "Se 3.72 0.00 1.35", "Se 1.86 3.22 1.35", "Se -1.86 -3.22 1.35", "Se -3.72 0.00 1.35"]}, {"charge": 0, "method": "HSE06", "net_spin_μB": 1, "structure": "One Br lies 0.41 Å outwards and 0.33 Å sideways from a site of Se, with 2 Pt at 2.58 Å. From it, that site's other neighbours are 1 Pt at 3.10 Å.", "largest_moments_μB": ["Pt 0.40", "Se 0.36", "Br 0.06"], "Bader_charges_e": ["Br -0.27"], "one_electron_levels_in_the_gap_eV": {"HSE06": ["0.63: up, filled, 59% on Se, 35% on Pt, 5% on Br", "1.91: down, empty, 54% on Se, 42% on Pt, 5% on Br"], "r²SCAN+rVV10 with spin–orbit coupling": ["0.64: filled", "1.25: empty", "1.31 (×2): empty"]}, "nearest_atoms": ["Br 0.00 0.00 1.78", "Pt -0.25 -1.99 0.16", "Pt 1.60 1.22 0.16", "Pt -2.19 1.26 -0.03", "Se -0.24 2.25 -1.20", "Se -2.07 -0.91 -1.20", "Se 1.57 -0.91 -1.17", "Se 1.61 -3.09 1.41", "Se 3.48 0.15 1.41", "Se 1.56 3.39 1.38", "Se -2.16 -3.04 1.38", "Se -4.00 0.21 1.27", "Se -2.18 3.36 1.27"]}, {"charge": -1, "method": "HSE06", "net_spin_μB": 2, "structure": "One Br lies 0.62 Å outwards and 0.37 Å sideways from a site of Se, with 3 Pt at 2.53 and 3.07 (×2) Å.", "largest_moments_μB": ["Pt 0.42", "Pt 0.42", "Se 0.34", "Se 0.34", "Br 0.14"], "Bader_charges_e": ["Br -0.37"], "one_electron_levels_in_the_gap_eV": {"HSE06": ["0.76: up, filled, 54% on Se, 35% on Pt, 11% on Br", "0.80: up, filled, 58% on Se, 37% on Pt, 5% on Br"], "r²SCAN+rVV10 with spin–orbit coupling": ["0.75: filled", "0.83: filled"]}, "charge_correction_eV": 0.77, "nearest_atoms": ["Br 0.00 0.00 1.99", "Pt 0.00 -1.82 0.22", "Pt 1.88 1.44 0.03", "Pt -1.88 1.45 0.03", "Se 1.79 -0.73 -1.14", "Se -1.79 -0.73 -1.14", "Se 0.00 2.44 -1.22", "Se 1.90 -2.89 1.43", "Se -1.90 -2.89 1.43", "Se -1.87 3.58 1.28", "Se 1.87 3.58 1.28", "Se 3.72 0.40 1.33", "Se -3.72 0.40 1.33"], "next_states_found": [{"higher_by_eV": {"HSE06": 0.01}, "net_spin_μB": 0, "structure": "One Br lies 0.63 Å outwards and 0.39 Å sideways from a site of Se, with 1 Pt at 2.53 Å. From it, that site's other neighbours are 2 Pt at 3.09 Å. Its moments are opposed (a broken-symmetry state), so this isn't a true gap between multiplets."}, {"higher_by_eV": {"HSE06": 0.04}, "net_spin_μB": 0, "structure": "One Br lies 0.48 Å outwards and 0.45 Å sideways from a site of Se, with 2 Pt at 2.58 Å. From it, that site's other neighbours are 1 Pt at 3.23 Å. Of the host's atoms, these have drawn apart: Pt–Se from 2.50 to 3.06 Å. The sheet bends by 0.2 Å across the cell."}]}], "lowest_neutral_shapes_of_the_search": [{"method": "r²SCAN+rVV10, roughly, in the small cell", "above_the_lowest_eV": 0.0, "net_spin_μB": 1, "structure": "One Br lies 0.35 Å outwards and 0.26 Å sideways from a site of Se, with 3 Pt at 2.60 (×2) and 3.00 Å."}, {"method": "r²SCAN+rVV10, roughly, in the small cell", "above_the_lowest_eV": 2.1, "net_spin_μB": 1, "structure": "One Br lies 1.12 Å beyond the sheet's outer plane of atoms, bridging two atoms, with 1 Pt at 2.51 Å and 1 Se at 2.84 Å. A site of Se is empty, and around it Pt–Pt is 3.21, 3.55 and 3.64 Å, against 3.68 Å in the perfect sheet. Of the host's atoms, these have drawn apart: Pt–Se from 2.51 to 3.61 Å."}, {"method": "r²SCAN+rVV10, roughly, in the small cell", "above_the_lowest_eV": 2.28, "net_spin_μB": 1, "structure": "One Pt lies 1.36 Å along the normal and 0.29 Å sideways from a site of Pt, with 3 Se at 2.35 (×2) and 2.37 Å. From it, that site's other neighbours are 2 Se at 3.74 and 3.82 Å. One Br lies 0.15 Å outwards from a site of Se, with 2 Pt at 2.58 Å. Those two sites are 2.51 Å apart."}], "run_times": ["r²SCAN+rVV10 single point in our DFT code (36 atoms): 16 s on 4 vCPUs (AMD EPYC).", "r²SCAN+rVV10 rough relaxations of the search, up to eight in turn, in our DFT code, 17 runs (36 atoms): 43 to 3,493 s each on 4 vCPUs (AMD EPYC, Intel Xeon).", "relaxations with a learned potential, and not DFT (36 atoms): 7 s on one shared H100.", "relaxations with the learned potential PET-MAD, and not DFT (36 atoms): 71 s on 16 vCPUs (AMD EPYC).", "r²SCAN+rVV10 single point in our DFT code, 6 runs (75 atoms): 33 to 110 s each on 16 vCPUs (AMD EPYC, Intel Xeon).", "r²SCAN+rVV10 relaxation in our DFT code, 9 runs (75 atoms): 62 to 333 s each on 16 vCPUs (AMD EPYC, Intel Xeon).", "HSE06 single point in our DFT code (75 atoms): 15 s on one H200.", "HSE06 relaxation in our DFT code, 9 runs (75 atoms): 11 to 27 s each on one H200.", "HSE06 relaxation in our DFT code (75 atoms): 730 s on 16 vCPUs (AMD EPYC).", "HSE06 relaxation in our DFT code, 3 runs (75 atoms): 17 to 37 s each on one H100.", "HSE06 search for a lower electronic state in our DFT code, 3 runs (75 atoms): 29 to 35 s each on one H200.", "r²SCAN+rVV10 search for a lower electronic state in our DFT code, 5 runs (75 atoms): 187 to 732 s each on 16 vCPUs (AMD EPYC, Intel Xeon).", "screened hybrid single point in our DFT code (75 atoms): 23 s on one H200.", "screened hybrid single point with a search for a lower electronic state in our DFT code, 3 runs (75 atoms): 42 to 87 s each on one H200.", "rev-vdW-DF2 single point in our DFT code (75 atoms): 21 s on 16 vCPUs (AMD EPYC).", "rev-vdW-DF2 relaxation with a search for a lower electronic state in our DFT code, 4 runs (75 atoms): 52 to 148 s each on 16 vCPUs (AMD EPYC).", "r²SCAN+rVV10 spin–orbit single point in our DFT code (75 atoms): 12 s on one H100.", "r²SCAN+rVV10 spin–orbit single point with a search for a lower electronic state in our DFT code, 3 runs (75 atoms): 18 to 31 s each on one H200.", "HSE06 search for a lower electronic state in our DFT code, 2 runs (75 atoms): 31 to 37 s each on one H100.", "screened hybrid single point with a search for a lower electronic state in our DFT code (75 atoms): 100 s on one H100.", "r²SCAN+rVV10 spin–orbit single point with a search for a lower electronic state in our DFT code (75 atoms): 38 s on one H100."]}